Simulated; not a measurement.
{"formula": "Pd5CuP", "space_group": "P4/mmm", "property": "orbital make-up of the electronic states", "method": {"name": "r²SCAN, with Löwdin's projections of the states", "program": "our DFT code", "known_error": "In our tests on 61 crystals, our DFT code and VASP agreed within 0.05 eV on a centre and 1 point on a share nine times in ten, but another choice of orbitals often changes a share by 10 to 60% of itself, and typically moves a centre by 0.1 eV, or by 0.3 for an early metal's d and 0.7 for a metal's p."}, "notes": ["Our DFT code projects the states on free atoms' orbitals, made orthogonal by Löwdin's method, and our own script averages over energy, so counts and shares are approximate.", "A shell's centre is the mean energy of the middle 80% of its filled states, over all its element's atoms, and its marks are the means around their 10% and 90% points. Its count includes its share of the bonds, so a formally empty shell has one too.", "Energies are from the Fermi level, and states are counted down to −12 eV, or −17 for P 3p. A shell may have gaps between its marks, so its centre is a mean and needn't be a level. Weight in a distant band can pull a mark far out, and the centre too.", "Densities of states are of both spins, and are converged to about 5%, except beside narrow peaks and in dips. Those at the Fermi level are averaged over about 0.1 eV, so beside a steep edge they take in its tail.", "The rest of the states lies in shells that aren't named, such as most elements' outer s, or in no orbital, as between the atoms. Most metals' empty p shells aren't projected on, so their neighbours' counts and shares take in part of that weight."], "structure": {"cell": {"a": 3.89, "c": 6.726}, "sites": [["Pd", "1a", 0, 0, 0], ["Pd", "4i", 0, 0.5, 0.2909], ["Cu", "1c", 0.5, 0.5, 0], ["P", "1b", 0, 0, 0.5]], "relaxed_in": "r²SCAN", "starting_structure": "a calculated one, made by putting other elements into a structure from the Materials Project or the Crystallography Open Database and relaxing it with the learned potential PET-OMat"}, "values": {"filled_shells": {"Pd 4d": {"electrons_per_atom": 9.3, "centre_eV": -2.88, "lower_mark_eV": -5.1, "upper_mark_eV": -0.9}, "Cu 3d": {"electrons_per_atom": 9.8, "centre_eV": -1.95, "lower_mark_eV": -3.5, "upper_mark_eV": -0.9}, "P 3p": {"electrons_per_atom": 3.4, "centre_eV": -5.51, "lower_mark_eV": -6.8, "upper_mark_eV": -1.4}}, "states_at_the_fermi_level_per_eV_per_atom": 0.42, "mean_states_per_eV_per_atom_in_ranges_from_the_fermi_level": {"−1.5 to 0 eV": 1.38, "−0.3 to 0 eV": 0.54, "0 to 0.3 eV": 0.4, "0 to 1.5 eV": 0.29}, "shares_at_the_fermi_level_percent": {"Pd 4d": 48, "P 3p": 14, "Cu 3d": 12, "the rest": 26}, "states_at_the_fermi_level_per_eV_per_atom_of_its_element": {"Pd 4d": 0.28, "Cu 3d": 0.35, "P 3p": 0.41}}, "ground_state": {"method": "r²SCAN", "program": "our DFT code", "energy_above_hull_meV_per_atom": 11, "magnetic_order": "none"}, "notes_on_the_results": {"notes": ["Within 1.5 eV of the Fermi level the density of states, per eV and atom and averaged over about 0.1 eV, is highest (2.11) at −1.15 eV. Within 1.5 eV of the Fermi level it is lowest (0.21) at +1.00 eV."]}, "run_times": {"this_property": ["Our DFT code, r²SCAN single point with density of states (7 atoms, 486 k-points, 2,890-point k-mesh for the density of states): 34 s on 4 vCPUs (AMD EPYC)."]}}